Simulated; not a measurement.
{"molecule": "Rh(EtCp)(C2H4)", "what": "The cross section and rate for the ionisation of (ethylcyclopentadienyl)(ethylene)rhodium by electrons, with its polarisability, in the gas", "formula": "C9H13Rh", "ligands": {"EtCp": "ethylcyclopentadienyl", "C2H4": "ethylene"}, "about": "Each species is calculated as one molecule in vacuum, in its lowest form found. Molecules are chosen to fill series, and some have never been made.", "series": ["The ions of Rh(C2H4)X, in the gas", "The ions of Rh(EtCp)L (L neutral), in the gas", "The ions of Rh(EtCp)(C2H4)ₙ, in the gas"], "method": {"structure": "The lowest form found of the neutral, a singlet, from starts that the learned potential OrbMol-v2 proposed. It was relaxed in ωB97X-D3(BJ), in PySCF.", "cross_section": "The binary-encounter-Bethe (BEB) model of Kim and Rudd (Phys. Rev. A 50, 3954), a formula with no fitted constant, on the binding and kinetic energies of Hartree–Fock orbitals from PySCF 2.15.1. Those are in def2-TZVP. The level with the largest share (81%) of the orbital that ωB97X-D3(BJ)'s ion lacks is moved to ωB97M-V's vertical ionisation energy, as is any that lies above that, and the others keep Hartree–Fock's energies, which are often too deep. The rates depend strongly on those levels, so they're rougher than the peak. It's the total over all the ions that a collision gives, but leaves out excitation followed by autoionisation. Orbitals of like energies are listed together. Atoms beyond Ne have that basis uncontracted, and SBKJC core potentials, after Huo and Kim (Chem. Phys. Lett. 319, 576). Ionisation from those cores is left out.", "on_G₀W₀'s_levels": "The same sum, on ωB97X-D3(BJ)'s orbitals in that basis, with their binding energies from PySCF's G₀W₀ (density-fitted, by analytic continuation), and with no level moved. Each estimates a band of the photoelectron spectrum, without spin–orbit coupling, though beyond about 20 eV a real band often breaks up into satellites. Levels that DFT puts deeper than 40 eV only keep DFT's energies, and are marked so. A level's make-up is Löwdin's, in the free atoms' orbitals.", "dipole_and_polarisability": "ωB97M-V without its VV10 term, in PySCF, with all electrons in x2c-TZVPPall and diffuse functions. The polarisability is the electronic part alone, from the dipole in small static fields."}, "checks_against_measurements": ["On 1 measured peak cross section of a transition metal's compound, BEB on Hartree–Fock's levels is off by 0.30 Å² (2.0%), but that is too few to judge. BEB on G₀W₀'s levels is off by 9.7%.", "The rates, and the cross sections away from the peak, aren't checked.", "On 23 measured first photoelectron bands of transition metals' compounds (mostly closed shells), G₀W₀ is off by a mean of 0.25 eV (2.6%) and at most 0.7 eV, which passes the limit of 5% that was set beforehand. Their deeper levels aren't checked.", "On 16 measured polarisabilities (of hydrides, halides, three metallocenes and OsO4), ωB97M-V is off by a mean of 0.31 Å³ (3.6%), which passes the limit of 6% that was set beforehand, as do its trends. It had no case like this one, so this counts as unchecked."], "vertical_ionisation_energy_eV": {"ωB97M-V": 6.8, "PBE0-D3(BJ)": 6.69, "r²SCAN-D4": 6.63, "B2GP-PLYP-D3(BJ)": 6.83}, "Hartree–Fock_orbitals_[binding_eV,kinetic_eV,electrons]": [[7.2, 40.3, 2, "moved to the ionisation energy"], [9.2, 37.2, 2], [10.1, 67.2, 2], [10.4, 68.5, 2], [10.8, 43.4, 2], [11.1, 49.4, 2], [11.2, 63.0, 2], [13.0, 32.1, 2], [13.3, 34.5, 2], [13.4, 29.2, 2], [13.8, 33.7, 2], [14.6, 33.1, 6], [15.6, 33.6, 4], [16.0, 29.3, 2], [16.7, 25.9, 4], [18.6, 31.4, 2], [19.9, 32.8, 2], [20.3, 34.8, 2], [21.3, 33.7, 2], [22.9, 35.9, 2], [25.7, 39.7, 2], [26.5, 41.7, 2], [27.3, 38.5, 2], [28.6, 36.3, 2], [32.0, 38.3, 2], [63.7, 64.8, 6], [101.1, 43.2, 2], [305.6, 435.9, 18]], "BEB_cross_section_Å²": {"8 eV": 0.339, "10 eV": 1.01, "12 eV": 2.26, "15 eV": 4.85, "20 eV": 10.3, "30 eV": 18.6, "50 eV": 25.5, "70 eV": 27.0, "100 eV": 26.4, "200 eV": 21.1, "500 eV": 12.5, "1000 eV": 7.58}, "its_peak": {"eV": 75, "Å²": 27.1}, "BEB_rate_coefficient_for_Maxwellian_electrons_m³_per_s": {"kT = 2 eV": {"value": 1.4e-15, "with_the_methods'_highest_and_lowest_ionisation_energies": [1.4e-15, 1.5e-15]}, "kT = 3 eV": {"value": 7.9e-15, "with_the_methods'_highest_and_lowest_ionisation_energies": [7.9e-15, 8.3e-15]}, "kT = 5 eV": {"value": 4.2e-14, "with_the_methods'_highest_and_lowest_ionisation_energies": [4.2e-14, 4.3e-14]}, "kT = 10 eV": {"value": 1.9e-13, "with_the_methods'_highest_and_lowest_ionisation_energies": [1.9e-13, 2e-13]}}, "on_G₀W₀'s_levels": {"G₀W₀_levels_[binding_eV,kinetic_eV,electrons,make-up]": [[6.8, 48.2, 2, "62% C 2p, 34% Rh 4d"], [7.7, 65.6, 2, "80% Rh 4d"], [8.3, 65.8, 4, "80% Rh 4d"], [9.2, 40.0, 2, "77% C 2p"], [10.1, 47.3, 2, "53% C 2p, 40% Rh 4d"], [10.3, 42.2, 2, "71% C 2p, 23% Rh 4d"], [12.2, 31.0, 4, "54% C 2p, 42% H 1s"], [12.4, 36.0, 2, "68% C 2p, 27% H 1s"], [12.8, 33.3, 2, "84% C 2p"], [13.3, 34.9, 4, "72% C 2p, 24% H 1s"], [13.6, 31.3, 2, "79% C 2p"], [14.1, 33.9, 4, "66% C 2p, 23% H 1s"], [14.7, 30.1, 2, "72% C 2p"], [15.3, 26.1, 4, "64% C 2p, 29% H 1s"], [16.9, 32.3, 2, "61% C 2p, 21% H 1s"], [17.9, 34.1, 4, "51% C 2p, 22% H 1s"], [18.7, 34.6, 2, "36% C 2s, 35% H 1s"], [20.4, 36.8, 2, "38% C 2s, 31% C 2p"], [22.5, 41.6, 4, "54% C 2s, 29% C 2p"], [23.3, 39.4, 2, "62% C 2s, 21% H 1s"], [24.7, 37.1, 2, "59% C 2s, 20% C 2p"], [27.0, 38.9, 2, "64% C 2s, 24% C 2p"], [55.6, 65.3, 4, "99% Rh 4p", "DFT's"], [56.4, 64.8, 2, "98% Rh 4p", "DFT's"], [89.2, 43.8, 2, "96% Rh 4s", "DFT's"], [279.7, 435.5, 18, "99% C 1s", "DFT's"]], "BEB_cross_section_Å²": {"8 eV": 0.348, "10 eV": 1.68, "12 eV": 3.54, "15 eV": 7.2, "20 eV": 14.0, "30 eV": 23.4, "50 eV": 30.7, "70 eV": 32.0, "100 eV": 30.9, "200 eV": 24.4, "500 eV": 14.3, "1000 eV": 8.65}, "its_peak": {"eV": 71, "Å²": 32.0}, "BEB_rate_coefficient_for_Maxwellian_electrons_m³_per_s": {"kT = 2 eV": 2.1e-15, "kT = 3 eV": 1.2e-14, "kT = 5 eV": 5.7e-14, "kT = 10 eV": 2.5e-13}, "agreement": "Its first level, at 6.77 eV, is 1% below ωB97M-V's vertical ionisation energy without its spin–orbit shift. Its peak is 18% above that on Hartree–Fock's levels, and its rate at kT = 3 eV is 45% above theirs."}, "in_ωB97M-V": {"dipole_moment_D": 1.02, "mean_polarisability_Å³": 20.5}, "atoms_in_ωB97X-D3(BJ)_Å": "Rh 0.000 0.000 0.000; C 0.040 2.090 -0.763; C -0.894 1.837 0.326; C -2.376 2.087 0.279; C -2.715 3.553 0.568; C -0.114 1.606 1.535; C 1.231 1.526 1.148; C 1.325 1.824 -0.272; H -0.229 2.371 -1.781; H -2.873 1.432 1.012; H -2.757 1.799 -0.713; H -3.803 3.723 0.530; H -2.240 4.220 -0.169; H -2.357 3.851 1.566; H -0.519 1.463 2.536; H 2.075 1.293 1.797; H 2.252 1.848 -0.846; C -1.339 -1.157 -1.061; C -1.426 -1.452 0.336; H -0.821 -1.867 -1.721; H -2.129 -0.587 -1.563; H -0.973 -2.381 0.710; H -2.284 -1.114 0.928", "run_times": ["ωB97X-D3(BJ) relaxations of a neutral species, with its vibrations, and its single points in four functionals and with spin–orbit coupling, and its ions at that structure, its Hartree–Fock orbitals and its dipole in small fields, in PySCF (23 atoms): 1,389 s on 16 vCPUs (AMD EPYC).", "ωB97X-D3(BJ) single points of a neutral and its cation, with the neutral's Hartree–Fock orbitals and G0W0 levels, in PySCF (23 atoms): 187 s on 16 vCPUs (AMD EPYC)."]}